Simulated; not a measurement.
{"formula": "KPrP4O12", "space_group": "C2/c", "property": "Bader charges", "method": {"name": "r²SCAN, with Bader's analysis of the density", "program": "our DFT code", "known_error": "In our tests on ten compounds of lanthanides with 4f in the core, our DFT code's charge on the lanthanide was 0.03 to 0.08 e higher than VASP's, and no other element's differed by more."}, "notes": ["Sites are numbered by element in the order of the structure's list, and are given only where an element's atoms differ by 0.05 e or more.", "A Bader charge is not an oxidation state: in a salt it's usually smaller, and in an alloy it also counts how the atoms share the space.", "Our own script averages the atoms' charges, and gives any maximum of the density on a bond between two like atoms of a non-metal or metalloid to those atoms.", "The remaining notes are on the crystal's structure and ground state.", "Pr is calculated as trivalent, with its 4f electrons held in the core, so their moment and levels are left out. Its PAW file is pslibrary's, regenerated with an added f projector that was set by agreement with VASP.", "Pr's filled 4f level can really lie above the anions' bands, and narrow the gap greatly.", "The gap in r²SCAN is usually too narrow, unless a real 4f level lies inside it."], "structure": {"cell": {"a": 7.928, "b": 12.493, "c": 10.704, "beta": 110.31}, "sites": [["K", "4e", 0, 0.1838, 0.25], ["Pr", "4e", 0, 0.8797, 0.25], ["P", "8f", 0.0412, 0.3293, 0.0016], ["P", "8f", 0.2156, 0.4779, 0.4414], ["O", "8f", 0.0619, 0.2458, 0.5941], ["O", "8f", 0.0705, 0.427, 0.9163], ["O", "8f", 0.0897, 0.375, 0.4248], ["O", "8f", 0.1562, 0.016, 0.4188], ["O", "8f", 0.208, 0.2976, 0.1123], ["O", "8f", 0.2182, 0.0231, 0.6719]], "relaxed_in": "r²SCAN", "starting_structure": "a calculated one from the Materials Project"}, "values": {"mean_charges_e": {"K": 0.91, "Pr": 2.43, "P": 3.88, "O": -1.57}, "charges_of_unlike_sites_e": {"O1": -1.55, "O2": -1.61, "O3": -1.61, "O4": -1.56, "O5": -1.55, "O6": -1.54}, "mean_basin_volumes_Å3": {"K": 21.1, "Pr": 16.6, "P": 2.9, "O": 16.6}}, "ground_state": {"method": "r²SCAN", "program": "our DFT code", "energy_above_hull_meV_per_atom": 0, "magnetic_order_without_4f_moments": "none"}, "run_times": {"this_property": ["Our DFT code, r²SCAN single point with Bader charges (36 atoms, 100 k-points): 35 s on 16 vCPUs (AMD EPYC)."]}}